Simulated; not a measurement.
{"formula": "ZnNi2IrO6", "space_group": "R3", "property": "Bader charges", "method": {"name": "r²SCAN+U (U = 2.4 eV on Ni), with Bader's analysis of the density", "program": "our DFT code", "known_error": "In our tests on over 100 crystals, our DFT code's and VASP's mean charges of an element differed by 0.01 e in the median, and by about 0.3 e at most, in perchlorates, where our DFT code's match a calculation with all the electrons."}, "notes": ["Sites are numbered by element in the order of the structure's list, and are given only where an element's atoms differ by 0.05 e or more.", "A Bader charge is not an oxidation state: in a salt it's usually smaller, and in an alloy it also counts how the atoms share the space.", "Our own script averages the atoms' charges, and gives any maximum of the density on a bond between two like atoms of a non-metal or metalloid to those atoms.", "The values leave out spin–orbit coupling.", "The remaining notes are on the crystal's structure and ground state.", "The magnetic orders were compared without spin–orbit coupling, which is strong on Ir, and can change which is lowest.", "r²SCAN+U can choose the wrong magnetic order, or give one to a crystal that really has none."], "caution": "The crystal's structure or ground state is in some doubt; see the notes after the results.", "values": {"mean_charges_e": {"Zn": 1.41, "Ni": 1.37, "Ir": 2.17, "O": -1.05}, "charges_of_unlike_sites_e": {"O1": -1.02, "O2": -1.09}, "mean_basin_volumes_Å3": {"Zn": 8.9, "Ni": 8.5, "Ir": 10.8, "O": 10.9}}, "structure": {"cell": {"a": 5.088, "c": 13.686}, "sites": [["Zn", "3a", 0, 0, 0], ["Ni", "3a", 0, 0, 0.211], ["Ni", "3a", 0, 0, 0.7186], ["Ir", "3a", 0, 0, 0.5181], ["O", "9b", 0.0068, 0.3568, 0.7834], ["O", "9b", 0.0413, 0.6736, 0.2787]], "relaxed_in": "r²SCAN+U (U = 2.4 eV on Ni)", "starting_structure": "a calculated one from the Alexandria database"}, "ground_state": {"method": "r²SCAN+U", "program": "our DFT code", "energy_above_hull_meV_per_atom": 50, "magnetic_order": "ferrimagnetic"}, "notes_on_the_results": {"notes": ["The remaining notes are on the crystal's structure and ground state.", "The crystal has moments on Ir, which has no U, and in our tests on such compounds so narrow a gap in r²SCAN+U was typically a seventh of HSE06's."]}, "run_times": {"this_property": ["Our DFT code, r²SCAN+U single point with Bader charges (10 atoms, 8×8×8 k-mesh, spin-polarised): 45 s on 16 vCPUs (AMD EPYC)."]}}